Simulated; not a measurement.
{"formula": "Sr2ZnPdO5", "space_group": "Cmc2_1", "property": "point defect", "of": {"defect": "La on Sr's site", "site": ["Sr", "4a", 0, 0.1297, 0.3717]}, "method": {"name": "HSE06 supercell at one k-point, with the atoms held where r²SCAN left them after a search in PBEsol, and corrected for its size", "program": "VASP 6.6.1, with our DFT code for the band gap and the permittivities, and pydefect 0.10.1 for the correction"}, "notes": ["Charges from +1 to −1 were calculated, in a supercell of 90 atoms whose images lie 10.3 Å apart. There, at one mean-value k-point, away from Γ, VASP relaxed eleven defect structures with PBEsol, and then, with r²SCAN, the best at each charge that the defect held. A relaxation stops, often at its first step in the second functional, once it is predicted to gain under 4 meV more in the first or 8 meV in the second, and that gain is counted. One that runs out of steps may have up to 50 meV left. The size correction (after Kumagai and Oba) uses a static permittivity of 12.5 to 17.6 by axis. Of two sites it is on the one that is lowest at a charge of +1, by 0.22 eV in PBEsol. Its other charges were started only there, and on another site its levels may differ.", "Only the nearest neighbours are listed, so longer bonds may be left out.", "The remaining notes are on the crystal's structure and ground state.", "The gap of an oxide of Zn, Cd, In or tetravalent Sn in r²SCAN is often half the real one."], "caution": "Some of these results are doubtful; see the notes after them.", "structure": {"cell": {"a": 3.28, "b": 14.184, "c": 10.296}, "sites": [["Sr", "4a", 0, 0.0998, 0], ["Sr", "4a", 0, 0.1297, 0.3717], ["Zn", "4a", 0, 0.4496, 0.2193], ["Pd", "4a", 0, 0.2174, 0.6521], ["O", "4a", 0, 0.0723, 0.6232], ["O", "4a", 0, 0.2745, 0.0289], ["O", "4a", 0, 0.2989, 0.2735], ["O", "4a", 0, 0.358, 0.678], ["O", "4a", 0, 0.4989, 0.3881]], "relaxed_in": "r²SCAN", "starting_structure": "a calculated one from the Alexandria database"}, "values": {"host_band_gap_eV": 1.92, "stable_charges": [1, 0], "further_charges_may_be_stable": true, "transition_levels": [{"charges": "+1/0", "above_valence_band_eV": 1.31, "below_conduction_band_eV": 0.61}]}, "ground_state": {"method": "r²SCAN", "program": "our DFT code", "energy_above_hull_meV_per_atom": 63, "magnetic_order": "none"}, "notes_on_the_results": {"notes": ["VASP then ran HSE06 on two of the defect's structures and on the perfect cell, with the atoms held. Those are the states that were stable in r²SCAN or might become so, with any other spin that lay lowest in PBEsol but that neither of the two could hold, and the hybrid hasn't tested any other charge. The valence-band top is the perfect cell's highest level, moved by r²SCAN's step from its k-point to the true top, and the gap of 1.9 eV is HSE06's by our DFT code.", "As the Fermi level rises through the gap, the defect's charge goes from +1 to 0. (+1/0) lies 1.31 eV above the valence-band top and 0.61 eV below the conduction-band bottom. No negative state was found to be stable in the gap (but no starting structure put a second electron into the first one's distortion).", "Counting from the valence-band top, the study from r²SCAN's energies, in the same gap, has (+1/0) at 1.40 eV. That study's energy at a charge of 0 isn't plain r²SCAN's, whose self-interaction tends to spread a carrier. The trapped electron's energy is taken from its orbital, as calculated in the same structure without that carrier. Not all of that study's levels are settled.", "At a charge of +1, it has 8 O at 2.37 to 2.68 Å, where Sr had 8 O at 2.48 to 2.71 Å. At a charge of 0, with one unpaired electron and 54% of the atoms' spin on one Pd, it has 8 O at 2.37 to 2.67 Å, where Sr had 8 O at 2.48 to 2.71 Å.", "With self-interaction taken out, the study in r²SCAN traps an electron 0.52 eV from the conduction-band bottom, at a charge of 0. Methods can differ by half an eV or more on such a carrier, even on one structure.", "Where La has a partly filled d or f shell, its levels are less sure, since its structures and spins come from semilocal functionals, and a hybrid too can misplace such a shell. At a charge of −1 the extra electrons spread widely from each of the search's usual starting structures that settled in PBEsol, whose conduction band lies too low. So four distorted starting structures were relaxed again at a k-point where that band lies 0.17 eV higher. None gave a settled structure with those electrons localised in the gap. A DX centre isn't ruled out."], "on_the_method": {"known_error": "Twenty donors' levels were 0.13 eV from measured ones on average, but the eight deeper than 0.1 eV were 0.3 off and the worst 1.2."}}, "run_times": {"this_property": ["Our DFT code, r²SCAN single point (18 atoms, 81 k-points): 49 s on 4 vCPUs (Intel Xeon).", "Our DFT code, HSE06 single point with band energies (18 atoms, 80 k-points, bands at 4 k-points): 2.2 min on 16 vCPUs (AMD EPYC).", "Our DFT code, r²SCAN single point with band energies (18 atoms, 80 k-points, bands at 4 k-points): 23 s on 4 vCPUs (Intel Xeon).", "Our DFT code, r²SCAN DFPT Γ-point phonons, permittivity and Born charges with their ground state (18 atoms, 120 k-points, further k-points of its own for the field's response): 76 s on 16 vCPUs (AMD EPYC).", "pydefect, finite-size charge corrections, 18 runs: 2 to 3 s each on 4 vCPUs, summing to 41 s.", "Its runs, timed or not, include those on the perfect crystal, and the semilocal search for the defect's structures."]}}